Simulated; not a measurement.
{"property": "binding of a point defect to a dislocation", "host": "AlN", "host_structure": "wurtzite", "dislocation": "perfect basal screw dislocation", "burgers_vector": "1/3⟨11-20⟩, 3.11 Å long", "line": "⟨11-20⟩", "form": "shuffle set, in the middle of a six-membered ring (rings as seen along the line)", "defect": "Li in place of Al", "series": ["Substitutes for Al, and its vacancy, at the perfect basal screw dislocation (shuffle set) in AlN, by defect", "Li in place of Al at the dislocations of AlN, by dislocation"], "definition": "The defect's energy in the perfect crystal less that at its best place found at the core, each over the same cell without it, so that a positive value means attraction. The defect is defined by the atoms added and removed, and may take any shape. The main value has the Fermi level at the middle of each method's own gap, and on each side the charge that HSE06 makes stable there, among those found. The cores' own bands keep their filling.", "cell": "A periodic cell of 576 atoms, 12.4 Å long along the line, has two straight dislocations of opposite sign. Each lies 15 Å from the nearest other, and the cell was strained to cancel its mean stress, except along the line. They were begun undissociated, and the cell is too small for widely split partials. One dislocation takes the defect.", "method": "Plane-wave PAW DFT in our DFT code, at 0 K, with no vibrations or spin–orbit coupling. Every run has a cutoff of 330 eV (the middle of its fade, and below the program's default for many elements) and Gaussian smearing of 0.01 eV. r²SCAN relaxed the structures, at its own lattice. The values in HSE06 and a dielectric-dependent r²SCAN hybrid (23.6% exact exchange, which is 1/ε∞ in r²SCAN) are single points on those. Each supercell's energy follows our DFT code's search for lower electronic states, magnetic ones included. The reference is a perfect supercell of 576 atoms with the same length along the line. Forces are under 0.02 eV/Å, at the k-point (¼, ¼, ¼). Charged cells have Kumagai and Oba's correction, with r²SCAN's static permittivity (a mean of 8.2), and the two cells are aligned by the potential at the atoms farthest from the cores. A charge counts only where our own test finds its carriers bound to the defect, and not spread through the cell or along a core. A carrier that only a hybrid's own relaxation would trap is missed.", "search": "At the core the learned potential PET-MAD made 57 relaxations, from unlike sites and from random leaps. At each charge of the main search another learned potential relaxed 34 starts. DFT relaxed 17 structures: the lowest of those and some sites picked for their strain or bonding, and at other charges its own lowest and some with a bond opened. The perfect crystal was searched likewise, with 10 in DFT.", "known_errors": "This kind of calculation missed its small check against measurements. In Si, r²SCAN binds neutral O 44% and neutral B 90% more strongly than measured, and neutral Au 53% more weakly, though measurements average over sites. A weaker check of sites, mostly against images of nitride alloys, passed with 9 of 10: in eight cases in GaN, AlN and diamond (four from one experiment) r²SCAN puts the solute on the observed side of the core, as its size alone would, and in GaN it picks the dislocation that gathers more Al, but not the one that gathers more Mg. Binding energies in other hosts, and the charge levels, are unchecked. In 15 repeats, a cell with 1.8 times the atoms changed r²SCAN's binding by 0.025 eV (3%) on average, and by up to 0.08 eV (20%) for a charged dopant in GaAs. In 5, a longer line changed it by 0.016 eV (1%) on average. In 29 random cases, two searches from different seeds, one twice as wide and neither with exchanges of atoms, gave main values within 0.05 eV in 25. For a vacancy and an interstitial in SiC they differed by 0.6 and 0.7 eV (19 and 66%). In 6 cases the energy at some charge differed by over 0.1 eV, so the other charges and the levels are less sure. On 67 bindings in 14 semiconductors, r²SCAN in VASP differed by 0.024 eV (2%) on average, and at most by 0.18 eV (43%), for Cu in InP. That leaves out five in which VASP ended in another spin state, and those in which it gave no value. In 58 tests of r²SCAN, PBEsol and RPBE on small cells, these settings gave forces within 0.5% of those at 600 eV with the default cores.", "charge": {"at_the_core": -2, "in_the_perfect_crystal": -2}, "binding_energy_eV": {"r²SCAN": 1.21, "HSE06": 1.2, "dielectric-dependent r²SCAN hybrid": 1.26}, "agreement": "All find attraction. They span 0.06 eV, or 5% of their mean size.", "by_charge": {"+2": {"r²SCAN at the core": "leaves holes in a band", "r²SCAN in the perfect crystal": "leaves holes in a band"}, "+1": {"r²SCAN at the core": "4 N at 2.04–2.42 Å, 3.0 μB", "r²SCAN in the perfect crystal": "4 N at 2.06–2.08 Å, 3.0 μB", "binding_eV": {"r²SCAN": 2.25, "HSE06": 2.33}}, "0": {"r²SCAN at the core": "4 N at 2.07–2.26 Å, 0.0 μB", "r²SCAN in the perfect crystal": "4 N at 1.92–2.23 Å, 2.0 μB", "binding_eV": {"r²SCAN": 1.98, "HSE06": 1.98}}, "−1": {"r²SCAN at the core": "3 N at 1.96–2.28 Å, 1.0 μB", "r²SCAN in the perfect crystal": "4 N at 1.96–2.31 Å, 1.0 μB", "binding_eV": {"r²SCAN": 1.56, "HSE06": 1.57}}, "−2": {"r²SCAN at the core": "4 N at 1.97–2.33 Å, 0.0 μB", "r²SCAN in the perfect crystal": "4 N at 2.02–2.06 Å, 0.0 μB", "binding_eV": {"r²SCAN": 1.21, "HSE06": 1.2}}}, "charge_levels": {"about": "Transitions between the charges that count, in eV above the perfect crystal's valence edge, so with no shallow, hydrogen-like ones. HSE06 has only the charges that r²SCAN makes stable, or nearly so, in or near its gap, at the core or in the crystal. The core's are given only within the window in which the clean core stays neutral, as judged by the clean array's bands and by opening a bond to trap two carriers, with like trials of one. Here it's narrowed by a deeper trap, which separate runs found by relaxing a guest's charged form without the guest.", "r²SCAN": {"crystal's_gap": 4.91, "in_the_perfect_crystal": {"+1/0": 0.07, "0/−1": 0.64, "−1/−2": 1.32}, "window": [0.28, 4.6], "at_the_core": {"+1/0": 0.34, "0/−1": 1.06, "−1/−2": 1.68}, "binding_eV_with_the_Fermi_level_at_the_window's_ends": [2.04, 1.21]}, "HSE06": {"crystal's_gap": 5.59, "in_the_perfect_crystal": {"+1/0": 0.48, "0/−1": 1.06, "−1/−2": 1.76}, "window": [0.27, 5.17], "at_the_core": {"+1/0": 0.83, "0/−1": 1.46, "−1/−2": 2.14}, "binding_eV_with_the_Fermi_level_at_the_window's_ends": [2.33, 1.2]}}, "by_place": {"about": "r²SCAN's binding at each unlike place that it relaxed, with the charge 0 there and in the perfect crystal.", "columns": ["x from the core's middle (Å)", "y", "the clean site's volume (% over the crystal's)", "nearest atoms", "binding (eV)"], "rows": [[0.9, -0.9, 3.4, "4 N at 2.07–2.26 Å, with 0 μB, for 2 in the crystal", 1.98], [-0.8, 1.6, 2.7, "4 N at 2.02–2.37 Å", 1.85], [-1.7, -1.0, 0.8, "3 N at 1.95–2.08 Å", 1.78], [2.0, 1.7, -0.3, "4 N at 1.92–2.33 Å, with 0 μB, for 2 in the crystal", 1.49], [7.4, 6.5, 0.0, "4 N at 1.92–2.20 Å", 0.08, "between the dislocations"]]}, "structures_in_r²SCAN": {"about": "Of the main states. Atoms are given in Å from the guest, with z along the line, and at the core y normal to (0001). The crystal's nearest neighbours are 1.89 Å apart. A Löwdin charge depends on its basis, and suits only a comparison of the two places.", "clean_core": {"period_ang": 3.11, "in_6.21_ang_of_line": {"rings_of_3_4_5_or_7_atoms": {}, "atoms_without_their_four_usual_neighbours": {}}, "shortest_and_longest_bonds_ang": {"Al–N": [1.84, 2.08]}, "least_and_greatest_bond_angle_deg": [91, 133]}, "at_the_core": {"ang_from_the_core's_middle": 1.9, "clean_site's_Voronoi_volume_percent_over_the_crystal's": 2.7, "clean_site's_neighbours": {"N": 4}, "electron's_potential_energy_at_the_clean_site_over_the_far_atoms'_eV": -0.53, "nearest_atoms": "4 N at 1.97–2.33 Å", "ang_off_its_site": 0.07, "host_atoms_that_moved_over_0.3_bonds": 0, "Lowdin_charge_e": 0.8, "moment_added_to_the_cell_muB": 0.0, "charge_correction_eV": 0.47, "atoms": ["Li 0.00 0.00 0.00", "N -1.03 -0.69 -1.52", "N -0.01 2.02 -0.07", "N 1.87 -0.71 -0.83", "N -1.14 -0.77 1.89", "Al -0.92 -2.40 -0.73", "Al 2.64 -0.06 0.77", "Al -0.94 2.41 1.48", "Al -2.72 -0.03 -1.24", "N 1.73 -0.66 2.38", "Al -0.01 -0.05 -3.02", "Al 1.75 2.42 -0.45", "Al -0.94 2.43 -1.58", "Al -0.03 -0.07 3.10", "N 0.05 -3.15 0.99", "Al -2.78 -0.05 1.91", "Al 1.81 -2.53 -1.37"]}, "in_the_perfect_crystal": {"nearest_atoms": "4 N at 2.02–2.06 Å", "ang_off_its_site": 0.02, "host_atoms_that_moved_over_0.3_bonds": 0, "Lowdin_charge_e": 0.79, "moment_added_to_the_cell_muB": 0.0, "charge_correction_eV": 0.48, "atoms": ["Li 0.00 0.00 0.00", "N -0.96 -0.63 -1.66", "N -0.96 -0.63 1.66", "N 1.93 -0.63 0.00", "N 0.00 2.06 0.00", "Al -0.89 2.46 -1.53", "Al 1.77 2.46 0.00", "Al -0.89 2.46 1.54", "Al 1.79 -2.45 0.00", "Al -0.89 -2.45 1.55", "Al -0.89 -2.45 -1.55", "Al -0.01 -0.02 -3.08", "Al -0.01 -0.02 3.08", "Al 2.68 -0.02 -1.53", "Al 2.68 -0.02 1.53", "Al -2.67 -0.02 -1.55", "Al -2.67 -0.02 1.55", "N 0.00 -3.10 0.00"]}}, "run_times": ["r²SCAN relaxation of the host alone in the dipole's cell, with a search for lower electronic states, in our DFT code (576 atoms): 324 s on 16 vCPUs (AMD EPYC).", "a search of a defect's sites and shapes, with the learned potential PET-MAD, 2 runs (576 atoms): 250 to 294 s each on 16 vCPUs (AMD EPYC).", "r²SCAN relaxation of the defect in the dipole's cell, with a search for lower electronic states, in our DFT code, 17 runs (576 atoms): 21 to 194 s each on one H100.", "relaxations with a learned potential, and not DFT, 10 runs (576 atoms): 4 to 11 s each on one shared H100.", "HSE06 single point of the defect in the dipole's cell, with a search for lower electronic states, in our DFT code, 4 runs (576 atoms): 32 to 58 s each on one H100.", "HSE06 single point of the host alone in the dipole's cell, with a search for lower electronic states, in our DFT code (576 atoms): 27 s on one H200.", "r²SCAN relaxation of carriers that the clean core traps, in the dipole's cell, with a search for lower electronic states, in our DFT code, 4 runs (576 atoms): 396 to 1,771 s each on 16 vCPUs (AMD EPYC, Intel Xeon).", "HSE06 single point of carriers that the clean core traps, in the dipole's cell, with a search for lower electronic states, in our DFT code (576 atoms): 1,418 s on 32 vCPUs (AMD EPYC).", "dielectric-dependent r²SCAN hybrid single point of the defect in the dipole's cell, with a search for lower electronic states, in our DFT code (576 atoms): 44 s on one H100.", "dielectric-dependent r²SCAN hybrid single point of the host alone in the dipole's cell, with a search for lower electronic states, in our DFT code (576 atoms): 50 s on one H200.", "r²SCAN relaxation of the host alone in the perfect supercell, with a search for lower electronic states, in our DFT code (576 atoms): 280 s on 16 vCPUs (AMD EPYC).", "r²SCAN relaxation of the defect in the perfect supercell, with a search for lower electronic states, in our DFT code, 10 runs (576 atoms): 20 to 140 s each on one H100.", "HSE06 single point of the defect in the perfect supercell, with a search for lower electronic states, in our DFT code, 4 runs (576 atoms): 39 to 53 s each on one H100.", "HSE06 single point of the host alone in the perfect supercell, with a search for lower electronic states, in our DFT code (576 atoms): 33 s on one H100.", "dielectric-dependent r²SCAN hybrid single point of the defect in the perfect supercell, with a search for lower electronic states, in our DFT code (576 atoms): 40 s on one H100.", "dielectric-dependent r²SCAN hybrid single point of the host alone in the perfect supercell, with a search for lower electronic states, in our DFT code (576 atoms): 37 s on one H200."]}